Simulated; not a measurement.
{"formula": "Mn3Pd12Al", "space_group": "P4/mmm", "property": "Bader charges", "method": {"name": "r²SCAN, with Bader's analysis of the density", "program": "our DFT code", "known_error": "In our tests on over 100 crystals, our DFT code's and VASP's mean charges of an element differed by 0.01 e in the median, and by about 0.3 e at most, in perchlorates, where our DFT code's match a calculation with all the electrons."}, "notes": ["Sites are numbered by element in the order of the structure's list, and are given only where an element's atoms differ by 0.05 e or more.", "A Bader charge is not an oxidation state: in a salt it's usually smaller, and in an alloy it also counts how the atoms share the space.", "Our own script averages the atoms' charges, and gives any maximum of the density on a bond between two like atoms of a non-metal or metalloid to those atoms.", "Electrons between the atoms, as in an electride, count as an atom's unless the density has a maximum there.", "The remaining notes are on the crystal's structure and ground state.", "r²SCAN can give a metal moments that are too large, or that the real one lacks, and can choose the wrong order."], "caution": "The crystal's structure or ground state is in some doubt; see the notes after the results.", "structure": {"cell": {"a": 3.9, "c": 15.527}, "sites": [["Mn", "1a", 0, 0, 0], ["Mn", "2g", 0, 0, 0.2518], ["Pd", "1c", 0.5, 0.5, 0], ["Pd", "1d", 0.5, 0.5, 0.5], ["Pd", "2h", 0.5, 0.5, 0.2513], ["Pd", "4i", 0, 0.5, 0.1256], ["Pd", "4i", 0, 0.5, 0.3779], ["Al", "1b", 0, 0, 0.5]], "relaxed_in": "r²SCAN", "starting_structure": "a calculated one from the Alexandria database"}, "values": {"mean_charges_e": {"Mn": 0.97, "Pd": -0.39, "Al": 1.76}, "charges_of_unlike_sites_e": {"Pd1": -0.32, "Pd2": -0.52, "Pd3": -0.33, "Pd4": -0.32, "Pd5": -0.47}, "mean_basin_volumes_Å3": {"Mn": 10.8, "Pd": 16.4, "Al": 7.1}}, "ground_state": {"method": "r²SCAN", "program": "our DFT code", "energy_above_hull_meV_per_atom": 16, "magnetic_order": "ferromagnetic", "kind_of_order_is_decided_in_this_method": false}, "notes_on_the_results": {"notes": ["The remaining notes are on the crystal's structure and ground state.", "The magnetic order is undecided, since the lowest states are too close to rank with confidence."]}, "run_times": {"this_property": ["Our DFT code, r²SCAN single point with Bader charges (16 atoms, 1,152 k-points, spin-polarised): 2.4 min on 16 vCPUs (AMD EPYC)."]}}